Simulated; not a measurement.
{"formula": "CdSiAsP", "space_group": "I2_12_12_1", "property": "second-order optical susceptibility", "method": {"name": "r²SCAN perturbation theory to third order, for the electrons at low frequency with the ions held", "program": "The DFT code, with our own scripts for the figures over directions", "known_error": "In our tests on CdTe, ZnGeP₂, GaAs and ZnO, whose gaps in r²SCAN are under 1.5 eV, the largest entries were 1.2, 1.2, 1.35 and 3.2 times those measured with infrared light (ZnO's by Zu et al., arXiv:2304.14532), and a smaller entry was far rougher."}, "notes": ["The response has local fields but no excitons, and keeps r²SCAN's own gap, which is about 1.5 eV on its k-mesh, though a mesh can miss the band edges.", "d is half of χ⁽²⁾, in Voigt's notation with x, y and z along a, b and c. Symmetry, and Kleinman's at low frequency, gives the entries that aren't listed, and all change sign in the inverted crystal.", "A powder's d is Kurtz and Perry's root mean square over orientations, which ignores phase matching. The largest d is a size, without its sign.", "Miller's ratio is the powder's d over the cube of the mean linear susceptibility.", "The remaining notes are on the crystal's structure and ground state.", "The gap in r²SCAN is typically 20 to 30% too narrow, by our tests."], "caution": "Some of these results are doubtful; see the notes after them.", "values": {"powder_d_pm_per_V": 82.2, "largest_d_with_pump_and_harmonic_polarised_alike_pm_per_V": 112, "light_polarised_for_that_d": "at θ = 55° from z and φ = 45° from x", "d_pm_per_V": {"d14": -97.2}, "refractive_indices_for_light_polarised": {"along a": 3.234, "along b": 3.244, "along c": 3.209}, "miller_ratio_pm_per_V": 0.098}, "structure": {"cell": {"a": 5.765, "b": 5.845, "c": 10.705}, "sites": [["Cd", "4c", 0, 0.25, 0.1172], ["Si", "4c", 0, 0.25, 0.6209], ["As", "4a", 0.2882, 0, 0.25], ["P", "4b", 0.25, 0.5486, 0]], "relaxed_in": "r²SCAN", "starting_structure": "a calculated one, made by putting other elements into a structure from the Materials Project or the Crystallography Open Database and relaxing it with the learned potential PET-OMat"}, "ground_state": {"method": "r²SCAN", "program": "dft", "energy_above_hull_meV_per_atom": 6, "magnetic_order": "none"}, "notes_on_the_results": {"notes": ["The k-points, the basis and the real-space grids leave an error of up to about 32% of the largest entry of χ⁽²⁾. That is the program's own bound, whose part from the k-points was 2 to 25 times the true error in our tests."]}, "run_times": {"this_property": ["r²SCAN DFPT Raman tensors and χ⁽²⁾ with their ground state, 2 runs (8 atoms, 8×8×8 non-uniform k-mesh for the field's response in a reduced basis): 14 min (6×6×6 k-mesh) and 17 min (4×4×4 k-mesh) on 16 vCPUs."]}}